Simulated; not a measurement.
{"formula": "Li2Co3MnO8", "space_group": "C2/m", "property": "band gap", "method": {"name": "HSE06, without phonons or spin–orbit coupling", "program": "dft", "known_error": "In our tests on 44 magnetic insulators of 3d metals, HSE06 missed the measured gap, mostly an edge of absorption, by 0.7 eV on average, and was usually too wide."}, "notes": ["Whether the gap is direct is judged in the zone of the magnetic cell, which is twice as large as the crystal's primitive cell and folds its bands.", "The remaining notes are on the crystal's structure and ground state.", "r²SCAN+U can choose the wrong magnetic order, or give one to a crystal that really has none.", "With a U, an order of the d orbitals can distort a crystal far more than it really does."], "values": {"band_gap_eV": 2.36, "gap_type": "indirect", "least_direct_gap_eV": 2.48, "sizes_of_the_largest_moments_within_atomic_spheres_μB": {"Mn": 2.66, "Co": 1.05}}, "structure": {"cell": {"a": 9.783, "b": 5.679, "c": 5.659, "beta": 125.31}, "sites": [["Li", "4i", 0.3712, 0, 0.1184], ["Co", "2a", 0, 0, 0], ["Co", "4f", 0.25, 0.25, 0.5], ["Mn", "2c", 0, 0, 0.5], ["O", "4i", 0.2333, 0, 0.2606], ["O", "4i", 0.2359, 0, 0.7101], ["O", "8j", 0.0108, 0.2231, 0.2587]], "relaxed_in": "r²SCAN+U (U = 2.3 eV on Co and 1.7 eV on Mn)", "starting_structure": "a calculated one from the Materials Project"}, "ground_state": {"method": "r²SCAN+U", "program": "dft", "energy_above_hull_meV_per_atom": 7, "band_gap_eV": 1.34, "magnetic_order": "antiferromagnetic"}, "notes_on_the_results": {"notes": ["The remaining notes are on the crystal's structure and ground state.", "The crystal's structure is within 0.1 Å of space group R-3m.", "The crystal's relaxation began in space group R-3m with 14 atoms in the primitive cell, and didn't keep that symmetry."]}, "run_times": {"this_property": ["HSE06 single point with band energies (28 atoms, 30 k-points, bands at 5 k-points, spin-polarised): 3.7 min on 16 vCPUs (Intel Xeon)."]}}